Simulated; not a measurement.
{"formula": "CoPt2", "space_group": "Pnma", "property": "plasma frequency and Fermi velocity", "method": {"name": "r²SCAN", "program": "The DFT code and BoltzTraP2 26.3.1", "known_error": "In our tests on 28 metals, its plasma frequencies missed the measured ones by 13% in the median and were mostly too high, most of all in the magnets Fe and FeSn, at 1.7 and 2.6 times the measured."}, "notes": ["BoltzTraP2 interpolated the bands from 6953 irreducible k-points. The sums over the Fermi surface are at 300 K, without spin–orbit coupling, averaged over magnetic domains. The plasma frequency is Drude's, unscreened. All electrons are taken to have one mean free path λ, which isn't calculated. Correlations that make electrons heavier are left out.", "These are the figures of the magnetic order that is given, and can change much with that order.", "The remaining notes are on the crystal's structure and ground state.", "r²SCAN puts the magnetic metals Cr, Fe and Co too low in energy beside many of their compounds, so one that has been made can seem unstable, most of all where that element is among its competing phases.", "r²SCAN can give a metal moments that are too large, or that the real one lacks, and can choose the wrong order."], "caution": "The crystal's structure or ground state is in some doubt; see the notes after the results.", "values": {"plasma_frequency_eV": 3.96, "rms_fermi_velocity_1e5_m_per_s": 3.63, "resistivity_times_mean_free_path_1e-16_ohm_m2": 13.3, "lowest_plasma_frequency_eV": 3.66, "highest_plasma_frequency_eV": 4.4, "resistivity_times_mean_free_path_along_best_axis_1e-16_ohm_m2": 11.0, "resistivity_times_mean_free_path_along_worst_axis_1e-16_ohm_m2": 16.9, "spin_polarisation_of_current_percent": 37}, "structure": {"cell": {"a": 5.425, "b": 3.839, "c": 8.146}, "sites": [["Co", "4c", 0.1209, 0.25, 0.0803], ["Pt", "4c", 0.1198, 0.25, 0.758], ["Pt", "4c", 0.1287, 0.25, 0.4181]], "relaxed_in": "r²SCAN", "starting_structure": "a calculated one from the Open Quantum Materials Database"}, "ground_state": {"method": "r²SCAN", "program": "dft", "energy_above_hull_meV_per_atom": 23, "magnetic_order": "ferromagnetic"}, "notes_on_the_results": {"notes": ["The plasma frequency is 4.40 eV along a, 3.77 along b and 3.66 along c, with a root mean square of 3.96.", "The resistivity times λ is 11.0 × 10⁻¹⁶ Ω m² along a, 13.4 along b and 16.9 along c, with a harmonic mean of 13.3.", "The mean plasma frequency is 3.28 eV for the majority spin and 2.22 eV for the minority spin, which add in squares. In these sums the two spins have 0.23 and 0.42 states per eV and atom, with root-mean-square velocities of 5.05 and 2.54 × 10⁵ m/s. With one relaxation time, the current's spin polarisation is 37%, in favour of the majority spin.", "The remaining notes are on the crystal's structure and ground state.", "The crystal lies 23 meV per atom above another structure of this formula, one from Alexandria in space group I4/mmm.", "The search for the ground state has two passes, and its times and messages cover both. That descent is used where it ends clearly lower. The competing phases had no such descent, so a magnetic one may have a lower state too, which would raise the crystal against it.", "The filling of the orbitals can lower the symmetry, and so split sites and k-points that would be equivalent. The space group, polarity and names of k-points here are those of the structure with any slight distortion averaged out. To within 0.01 Å, the relaxed atoms themselves have the space group P2_1/c."]}, "run_times": {"this_property": ["r²SCAN single point with band energies, 40 runs (12 atoms, 550 k-points, spin-polarised): from 3.1 min to 14 min (both of those: bands at 316 k-points) on 4 vCPUs (Intel Xeon), summing to 3.2 h.", "BoltzTraP2, band interpolation and Boltzmann transport, 4 runs (12 atoms): from 13 s (21 bands, 350 irreducible k-points) to 89 s (21 bands, 2,454 irreducible k-points) on 4 vCPUs (AMD EPYC), summing to 2.5 min.", "BoltzTraP2, band interpolation and Boltzmann transport (12 atoms, 21 bands, 6,953 irreducible k-points): 2.2 min on 32 vCPUs (AMD EPYC).", "Together these used 14 vCPU-hours."]}}